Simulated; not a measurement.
{"formula": "CuAuSbTe", "space_group": "R-3m", "property": "orbital make-up of the electronic states", "method": {"name": "r²SCAN, with Löwdin's projections of the states", "program": "our DFT code", "known_error": "In our tests on 61 crystals, our DFT code and VASP agreed within 0.05 eV on a centre and 1 point on a share nine times in ten, but another choice of orbitals often changes a share by 10 to 60% of itself, and typically moves a centre by 0.1 eV, or by 0.3 for an early metal's d and 0.7 for a metal's p."}, "notes": ["Our DFT code projects the states on free atoms' orbitals, made orthogonal by Löwdin's method, and our own script averages over energy, so counts and shares are approximate.", "A shell's centre is the mean energy of the middle 80% of its filled states, over all its element's atoms, and its marks are the means around their 10% and 90% points. Its count includes its share of the bonds, so a formally empty shell has one too.", "Energies are from the Fermi level, and states are counted down to −12 eV, or −17 for Sb 5s, Sb 5p, Te 5s and Te 5p. A shell may have gaps between its marks, so its centre is a mean and needn't be a level. Weight in a distant band can pull a mark far out, and the centre too.", "Densities of states are of both spins, and are converged to about 5%, except beside narrow peaks and in dips. Those at the Fermi level are averaged over about 0.1 eV, so beside a steep edge they take in its tail.", "The rest of the states lies in shells that aren't named, such as most elements' outer s, or in no orbital, as between the atoms. Most metals' empty p shells aren't projected on, so their neighbours' counts and shares take in part of that weight.", "These states are calculated without spin–orbit coupling, which would split Au 5d, Sb 5p and Te 5p."], "structure": {"cell": {"a": 4.102, "c": 39.198}, "sites": [["Cu", "6c", 0, 0, 0.1849], ["Au", "6c", 0, 0, 0.3122], ["Sb", "6c", 0, 0, 0.3881], ["Te", "6c", 0, 0, 0.1197]], "relaxed_in": "r²SCAN", "starting_structure": "a calculated one from the Alexandria database"}, "values": {"filled_shells": {"Cu 3d": {"electrons_per_atom": 9.7, "centre_eV": -2.8, "lower_mark_eV": -3.9, "upper_mark_eV": -1.6}, "Au 5d": {"electrons_per_atom": 9.6, "centre_eV": -4.97, "lower_mark_eV": -6.2, "upper_mark_eV": -3.4}, "Sb 5s": {"electrons_per_atom": 1.9, "centre_eV": -9.12, "lower_mark_eV": -11.0, "upper_mark_eV": -3.0}, "Sb 5p": {"electrons_per_atom": 3.2, "centre_eV": -3.25, "lower_mark_eV": -6.5, "upper_mark_eV": -0.5}, "Te 5s": {"electrons_per_atom": 1.9, "centre_eV": -11.53, "lower_mark_eV": -12.3, "upper_mark_eV": -6.7}, "Te 5p": {"electrons_per_atom": 4.5, "centre_eV": -3.11, "lower_mark_eV": -5.5, "upper_mark_eV": -0.6}}, "states_at_the_fermi_level_per_eV_per_atom": 0.47, "mean_states_per_eV_per_atom_in_ranges_from_the_fermi_level": {"−1.5 to 0 eV": 0.61, "−0.3 to 0 eV": 0.54, "0 to 0.3 eV": 0.54, "0 to 1.5 eV": 0.39}, "shares_at_the_fermi_level_percent": {"Te 5p": 36, "Sb 5p": 32, "Cu 3d": 14, "Au 5d": 6, "Sb 5s": 2, "Te 5s": 1, "the rest": 10}, "states_at_the_fermi_level_per_eV_per_atom_of_its_element": {"Cu 3d": 0.25, "Au 5d": 0.11, "Sb 5s": 0.036, "Sb 5p": 0.6, "Te 5s": 0.015, "Te 5p": 0.68}}, "ground_state": {"method": "r²SCAN", "program": "our DFT code", "energy_above_hull_meV_per_atom": 105, "magnetic_order": "none"}, "notes_on_the_results": {"notes": ["Within 1.5 eV of the Fermi level the density of states, per eV and atom and averaged over about 0.1 eV, is highest (0.77) at −1.25 eV. Within 1.5 eV of the Fermi level it is lowest (0.28) at +1.00 eV."]}, "run_times": {"this_property": ["Our DFT code, r²SCAN single point with density of states (8 atoms, 10×10×10 k-mesh, 19×19×19 k-mesh for the density of states): 57 s on 16 vCPUs (Intel Xeon)."]}}